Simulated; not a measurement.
{"formula": "MgIr3Si7", "space_group": "R-3c", "property": "electric field gradients and quadrupole couplings", "method": {"name": "r²SCAN", "program": "dft", "known_error": "These runs use's own PAW data, which differ from the ground state's."}, "notes": ["The gradients are for atoms at rest. Vzz is the tensor's principal value of largest size. A coupling is the size of eQVzz/h, for the isotope's tabulated quadrupole moment Q (Stone, IAEA, INDC(NDS)-0833, 2021). A site's number counts its element's sites in the structure's order.", "Spin–orbit coupling is left out, which can move the gradients at and beside Ir. In our tests it moved some heavy elements' by next to nothing, and Bi's in Bi₂Se₃ by over half."], "caution": "Some of these results are doubtful; see the notes after them.", "structure": {"cell": {"a": 7.533, "c": 19.867}, "sites": [["Mg", "6b", 0, 0, 0], ["Ir", "18e", 0.3242, 0, 0.25], ["Si", "6a", 0, 0, 0.25], ["Si", "36f", 0.0121, 0.2009, 0.1373]], "relaxed_in": "r²SCAN", "starting_structure": "a measured one from the Crystallography Open Database"}, "values": {"sites": {"Mg": {"Vzz_1e21_V_per_m2": 0.55, "asymmetry": 0.0, "isotope": "25Mg", "quadrupole_coupling_size_MHz": 2.63, "highest_NQR_line_MHz": 0.788}, "Ir": {"Vzz_1e21_V_per_m2": 4.02, "asymmetry": 0.11, "Vzz_axis": "at 71° to its shortest bond (to Si)", "isotope": "191Ir", "quadrupole_coupling_size_MHz": 79.3, "highest_NQR_line_MHz": 39.7}, "Si1": {"Vzz_1e21_V_per_m2": 4.72, "asymmetry": 0.0}, "Si2": {"Vzz_1e21_V_per_m2": 4.33, "asymmetry": 0.15}}}, "ground_state": {"method": "r²SCAN", "program": "dft", "energy_above_hull_meV_per_atom": 1, "magnetic_order": "none"}, "notes_on_the_results": {"notes": ["Among the atoms of Ir, Vzz lies along 3 different directions.", "By Löwdin's projections in the DFT code, Ir's d orbitals hold 8.15 electrons, and dxy + dx²−y² − (dxz + dyz)/2 − dz² is −0.13, with z along the axis of Vzz. These counts move charge from anions to cations, so they compare only between sites with like neighbours, and to about 0.03 electron. A positive imbalance makes Vzz more positive, but uneven p orbitals, which aren't counted, often outweigh it.", "The gradient at Ir is less sure than the known error says.", "At Mg, Si1 and Si2, a coarser mesh of k-points may change the gradient by up to a quarter, or by 0.04 × 10²¹ V/m² where it is small."]}, "run_times": {"this_property": ["r²SCAN single point with electric field gradients (22 atoms, 9×9×9 k-mesh): 68 s on 4 vCPUs (Intel Xeon).", "r²SCAN single point with electric field gradients on a coarser k-mesh as a check (22 atoms, 320 k-points): 16 s on 4 vCPUs (AMD EPYC).", "r²SCAN single point (22 atoms, 320 k-points): 7 s on 16 vCPUs (AMD EPYC).", "Together these used 7.5 vCPU-minutes."]}}